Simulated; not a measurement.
{"formula": "K3Na2InBr6", "space_group": "C2/m", "property": "electric field gradients and quadrupole couplings", "method": {"name": "r²SCAN+rVV10", "program": "dft", "known_error": "In our tests on 74 crystals, 83 quadrupole couplings of various elements lay typically 10% from the measured ones, and within 25% four times in five, though small ones can be far off."}, "notes": ["The gradients are for atoms at rest. Vzz is the tensor's principal value of largest size. A coupling is the size of eQVzz/h, for the isotope's tabulated quadrupole moment Q (Stone, IAEA, INDC(NDS)-0833, 2021). A site's number counts its element's sites in the structure's order.", "Spin–orbit coupling is left out, which can move the gradients at and beside In. In our tests it moved some heavy elements' by next to nothing, and Bi's in Bi₂Se₃ by over half.", "The remaining notes are on the crystal's structure and ground state.", "The gap of a halide in r²SCAN+rVV10 is typically 25 to 35% too narrow, by our tests."], "caution": "Some of these results are doubtful; see the notes after them.", "values": {"sites": {"K1": {"Vzz_1e21_V_per_m2": 0.85, "asymmetry": 0.33, "isotope": "39K", "quadrupole_coupling_size_MHz": 1.24, "highest_NQR_line_MHz": 0.633}, "K2": {"Vzz_1e21_V_per_m2": 0.48, "asymmetry": 0.25, "isotope": "39K", "quadrupole_coupling_size_MHz": 0.703, "highest_NQR_line_MHz": 0.355}, "Na": {"Vzz_1e21_V_per_m2": 0.164, "asymmetry": 0.69, "isotope": "23Na", "quadrupole_coupling_size_MHz": 0.413, "highest_NQR_line_MHz": 0.222}, "In": {"Vzz_1e21_V_per_m2": -1.33, "asymmetry": 0.68, "isotope": "115In", "quadrupole_coupling_size_MHz": 24.9, "highest_NQR_line_MHz": 3.98}, "Br1": {"Vzz_1e21_V_per_m2": -1.46, "asymmetry": 0.97, "Vzz_axis": "at 56° to its shortest bond (to Na)", "isotope": "79Br", "quadrupole_coupling_size_MHz": 10.9, "highest_NQR_line_MHz": 6.24}, "Br2": {"Vzz_1e21_V_per_m2": -0.71, "asymmetry": 0.17, "Vzz_axis": "at 30° to its shortest bond (to Na)", "isotope": "79Br", "quadrupole_coupling_size_MHz": 5.3, "highest_NQR_line_MHz": 2.66}, "Br3": {"Vzz_1e21_V_per_m2": 1.46, "asymmetry": 0.06, "Vzz_axis": "at 48° to its shortest bond (to Na)", "isotope": "79Br", "quadrupole_coupling_size_MHz": 10.9, "highest_NQR_line_MHz": 5.44}}}, "structure": {"cell": {"a": 19.425, "b": 4.475, "c": 9.029, "beta": 102.24}, "sites": [["K", "2a", 0, 0, 0], ["K", "4i", 0.3385, 0, 0.6634], ["Na", "4i", 0.3285, 0, 0.1573], ["In", "2c", 0, 0, 0.5], ["Br", "4i", 0.1702, 0, 0.6088], ["Br", "4i", 0.1716, 0, 0.0739], ["Br", "4i", 0.4881, 0, 0.2396]], "relaxed_in": "r²SCAN+rVV10", "starting_structure": "a calculated one from the Alexandria database"}, "ground_state": {"method": "r²SCAN+rVV10", "program": "dft", "energy_above_hull_meV_per_atom": 33, "magnetic_order": "none"}, "notes_on_the_results": {"notes": ["By Löwdin's projections, Br1's p orbital along the axis of Vzz holds 1.91 electrons, and the two across it 1.89 each on average; Br2's p orbital along the axis of Vzz holds 1.92 electrons, and the two across it 1.92 each on average; Br3's p orbital along the axis of Vzz holds 1.87 electrons, and the two across it 1.88 each on average. These counts move charge from anions to cations, so they compare only between sites with like neighbours, and to about 0.03 electron. In our tests an imbalance of under 0.2 electron followed the gradient poorly.", "Where the asymmetry is near 1, Vzz's sign and axis say little."]}, "run_times": {"this_property": ["r²SCAN+rVV10 single point with electric field gradients (12 atoms, 108 k-points): 11 s on 16 vCPUs (Intel Xeon).", "r²SCAN+rVV10 single point (12 atoms, 108 k-points): 22 s on 16 vCPUs (Intel Xeon).", "Together these used 8.8 vCPU-minutes."]}}